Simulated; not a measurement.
{"formula": "Mn15SnO24", "space_group": "R-3", "property": "relaxed structure and formation energy", "method": {"name": "r²SCAN+U (U = 1.7 eV on Mn)", "program": "dft", "known_error": "On oxides and halides with a U in our tests, it missed measured formation enthalpies by 0.03 eV per atom and volumes by 1% on average. Its competing phases and elements may have used any of our builds. Put on one zero, their energies agreed within 0.13 meV per atom in nine of ten, but about one magnetic run in fifty ended in another state."}, "notes": ["A learned potential took the relaxation's first steps, and DFT finished it. No distortion of lower symmetry was looked for, except any that an order of spins or orbitals brings, so the crystal may be unstable against one.", "The values with spin–orbit coupling rest on a further run, with no atom moved and the spins started along c. All the others leave it out.", "The hull is built from a list of measured and predicted phases of these elements, in the same method. Most of those were relaxed by a learned potential and then loosely by DFT, which in a few left the potential's cell as it was.", "The energies of the metals with a U, and of O₂, F₂ and Cl₂, each have a shift that is fitted to measured formation enthalpies.", "A label such as Mn1 counts that element's sites, in the structure's order.", "The formation energy is relative to Mn's fitted energy, grey Sn and O₂'s fitted energy.", "Our list of phases has no other structure of this formula, so none was compared.", "r²SCAN+U can choose the wrong magnetic order, or give one to a crystal that really has none."], "caution": "Some of these results are doubtful; see the notes after them.", "values": {"formation_energy_eV_per_atom": -2.012, "energy_above_hull_meV_per_atom": 10, "band_gap_eV": 0.0, "states_at_fermi_level_per_eV_per_atom": 0.1, "unenhanced_sommerfeld_coefficient_mJ_per_K2_per_mol_of_atoms": 0.23, "density_g_per_cm3": 5.09, "volume_Å3_per_atom": 10.83, "magnetic_order": "ferromagnetic", "kind_of_order_is_decided_in_this_method": false, "net_moment_μB_per_formula_unit": 61.0, "formation_energy_with_spin_orbit_eV_per_atom": -2.011, "band_gap_with_spin_orbit_eV": 0.0, "states_at_fermi_level_with_spin_orbit_per_eV_per_atom": 0.1, "dimensions_of_bonding": 3, "is_polar": false, "nearest_neighbours_Å": {"Mn–O": 1.91, "Sn–O": 2.06}, "neighbours": {"Mn1": "6 O (2 at 1.93, 2 at 2.02 and 2 at 2.10 Å) [MnO₆ octahedron, angles 83 to 97°]", "Mn2": "6 O (4 at 1.91 to 2.04 and 2 at 2.29 to 2.31 Å)", "Mn3": "6 O at 1.91 to 2.27 Å", "Sn": "6 O at 2.06 Å [SnO₆ octahedron, angles 85 to 95°]", "O1 and O3": "4 Mn (3 at 1.91 to 2.02 and 1 at 2.27 to 2.29 Å)", "O2": "4 Mn at 1.91 to 2.21 Å", "O4": "3 Mn (1 at 1.94, 1 at 2.04 and 1 at 2.31 Å) and 1 Sn at 2.06 Å"}, "shortest_distances_of_other_pairs_Å": {"Mn–Mn": 3.12, "Mn–Sn": 3.18}, "lowest_mixture_of_other_formulas": [{"formula": "Mn2O3", "space_group": "Pbca", "share_of_atoms": 0.75, "formation_energy_eV_per_atom": -2.018, "structure_is_from": "the Materials Project"}, {"formula": "Mn3O4", "space_group": "I4_1/amd", "share_of_atoms": 0.175, "formation_energy_eV_per_atom": -2.061}, {"formula": "SnO2", "space_group": "P4_2/mnm", "share_of_atoms": 0.075, "formation_energy_eV_per_atom": -1.968, "structure_is_from": "the Materials Project"}], "energy_above_that_mixture_meV_per_atom": 10}, "structure": {"cell": {"a": 13.439, "c": 8.306}, "sites": [["Mn", "9d", 0.5, 0, 0.5], ["Mn", "18f", 0.0117, 0.2418, 0.5246], ["Mn", "18f", 0.0716, 0.8929, 0.1396], ["Sn", "3b", 0, 0, 0.5], ["O", "18f", 0.0047, 0.2732, 0.7942], ["O", "18f", 0.025, 0.5343, 0.2521], ["O", "18f", 0.0531, 0.8824, 0.9023], ["O", "18f", 0.066, 0.9162, 0.3697]], "relaxed_in": "r²SCAN+U (U = 1.7 eV on Mn)", "before_relaxation": {"source": "a guess, made by putting other elements into another crystal's structure, and relaxing or resizing it with learned potentials", "space_group": "R-3", "cell": {"a": 13.378, "c": 8.248}, "sites": [["Mn", "9d", 0.5, 0, 0.5], ["Mn", "18f", 0.0093, 0.2407, 0.5257], ["Mn", "18f", 0.0707, 0.8923, 0.1394], ["Sn", "3b", 0, 0, 0.5], ["O", "18f", 0.003, 0.2743, 0.794], ["O", "18f", 0.0265, 0.5345, 0.2637], ["O", "18f", 0.0525, 0.8821, 0.9006], ["O", "18f", 0.0681, 0.9164, 0.3703]]}}, "notes_on_the_results": {"notes": ["The states at the Fermi level are averaged over about 0.1 eV. Its bands overlap so little that this average may be what gives it most of them, so they and the Sommerfeld coefficient are only rough.", "Through its 6 O, Mn1 shares edges with 6 Mn, and corners with 6 Mn (Mn–O–Mn 130 to 134°). Through its 6 O, Mn2 shares edges with 5 Mn and 1 Sn, and corners with 6 Mn (Mn–O–Mn 116 to 134°). Through its 6 O, Mn3 shares edges with 6 Mn, and corners with 5 Mn (Mn–O–Mn 120 to 133°) and 1 Sn. Through its 6 O, Sn shares edges with 6 Mn, and corners with 6 Mn.", "The relaxed crystal is itself among the listed phases, one built by analogy with a form of In₁₅SnO₂₄.", "Occupations of the d shells' natural orbitals, out of 1 for each spin, with U = 1.7 eV on Mn: Mn1, majority 0.99 × 3, 0.93, 0.56 and minority 0.21, 0.16, 0.07, 0.06, 0.05; Mn2, majority 1.00, 0.99 × 2, 0.98, 0.58 and minority 0.22, 0.11, 0.07, 0.06, 0.05; Mn3, majority 0.99 × 3, 0.97, 0.54 and minority 0.22, 0.13, 0.07, 0.06 × 2.", "The electrons with a U may settle in several states, and this is the lowest that a search found in this cell.", "Any gap is under 0.05 eV, as the valence and conduction bands touch or nearly do.", "With spin–orbit coupling it has no gap, as the valence and conduction bands, of both spins together, touch. Without it there is none, as they touch.", "The crystal comes out as a metal with its U, which suits insulators: a U favours moments, and an order of charges or orbitals that would open a gap can be missed."]}, "run_times": {"relaxation_and_ground_state": ["The learned potential PET-OMat, first guess at the structure, which DFT may not use (40 atoms): 11 s on 4 vCPUs (AMD EPYC).", "r²SCAN+U single point, 24 runs (spin-polarised): from 11 s (40 atoms, 3×3×3 k-mesh, light settings) to 2.6 min (160 atoms, 4×4×4 k-mesh) on 16 vCPUs (AMD EPYC), summing to 17 min.", "r²SCAN+U search for the lowest filling of the orbitals, 2 runs (40 atoms, 2×2×2 k-mesh, spin-polarised, light settings): 46 to 66 s each on 4 vCPUs (AMD EPYC).", "r²SCAN+U relaxation, 4 runs (spin-polarised): from 78 s (40 atoms, 5×5×5 k-mesh, 8 steps) to 7.1 min (160 atoms, 3×3×3 k-mesh, 8 steps) on 16 vCPUs (AMD EPYC), summing to 15 min.", "r²SCAN+U single point with band energies, 3 runs (40 atoms, 256 k-points, spin-polarised): from 55 s (bands at 3 k-points) to 98 s (bands at 91 k-points) on 16 vCPUs (AMD EPYC), summing to 3.9 min.", "r²SCAN+U single point with density of states (40 atoms, 54 k-points, 432-point k-mesh for the density of states, spin-polarised): 2.0 min on 16 vCPUs (AMD EPYC).", "r²SCAN+U+SOC single point with density of states (40 atoms, 54 k-points, 432-point k-mesh for the density of states): 14 min on 32 vCPUs (AMD EPYC).", "r²SCAN+U+SOC single point with band energies (40 atoms, 54 k-points, bands at 15 k-points): 1.9 min on 16 vCPUs (AMD EPYC).", "Together these used 18 vCPU-hours."]}}